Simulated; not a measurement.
{"formula": "Zr(NH3)F4", "space_group": "P-1", "property": "lattice thermal conductivity", "of": {"temperature_K": 600}, "method": {"name": "the phonons' Boltzmann equation with three-phonon, four-phonon and isotope scattering, and wave-like tunnelling between branches, on forces from r²SCAN+rVV10", "program": "The DFT code, phono3py 4.13 and FourPhonon 1.3, with our own scripts for the force constants", "known_error": "In our tests near 300 K, some in PBEsol, crystals that were too anharmonic for this method or had imaginary modes came out at 0.3 to 4 times the measured value."}, "notes": ["The crystal is taken as perfectly ordered, and any mixing of its elements on one kind of site, as in a solid solution, would usually lower the conductivity, and greatly if their masses differ widely.", "An element's sites are numbered in the order in which the structure lists them.", "Wavevectors q are in the reciprocal axes of the conventional cell.", "The remaining notes are on the crystal's structure and ground state.", "The gap in r²SCAN+rVV10 is typically 20 to 30% too narrow, by our tests."], "caution": "Some of these results are doubtful; see the notes after them.", "structure": {"cell": {"a": 5.957, "b": 7.935, "c": 8.532, "alpha": 106.66, "beta": 104.86, "gamma": 106.31}, "sites": [["Zr", "2i", 0.2171, 0.2888, 0.3714], ["Zr", "2i", 0.2412, 0.7856, 0.3365], ["N", "2i", 0.17, 0.3559, 0.8722], ["N", "2i", 0.2009, 0.8551, 0.821], ["H", "2i", 0.1917, 0.29, 0.9585], ["H", "2i", 0.2142, 0.8865, 0.948], ["H", "2i", 0.2169, 0.4961, 0.9448], ["H", "2i", 0.3008, 0.7722, 0.796], ["H", "2i", 0.2944, 0.3458, 0.8109], ["H", "2i", 0.2919, 0.9774, 0.8097], ["F", "2i", 0.01, 0.7053, 0.4751], ["F", "2i", 0.0912, 0.9949, 0.342], ["F", "2i", 0.1418, 0.4835, 0.2624], ["F", "2i", 0.2485, 0.1699, 0.1448], ["F", "2i", 0.2889, 0.7434, 0.1099], ["F", "2i", 0.3936, 0.5733, 0.5839], ["F", "2i", 0.4239, 0.2676, 0.6053], ["F", "2i", 0.453, 0.951, 0.6108]], "relaxed_in": "r²SCAN+rVV10", "starting_structure": "a calculated one from the Materials Project"}, "values": {"conductivity_W_per_m_K": null}, "ground_state": {"method": "r²SCAN+rVV10", "program": "dft", "energy_above_hull_meV_per_atom": 0, "magnetic_order": "none"}, "notes_on_the_results": {"notes": ["The conductivity isn't settled, since at 600 K the calculated widths of its phonons are on average 82.5% of their frequencies, counting none as over 100%, and we trust this perturbation theory only up to 8%. Without four-phonon scattering, whose calculated rates are unsure once they are so high, the mean width would be 11.4%. The fitted force constants give no imaginary phonon.", "Much of the heat would pass by tunnelling between modes, which this method overestimates in a crystal of weakly bound layers, chains or molecules. The solution itself came to 1.06 W/(m K), as a mean over directions. That and the figures below may be far off, and count as no values. In our tests, crystals that were too anharmonic mostly came out at 0.4 to 0.9 times their measured conductivities, but CuI at 4 times. The force constants were fitted to the forces in 142 randomly displaced supercells, with Born charges found by perturbation theory with r²SCAN.", "By direction, the solution came to 0.98 W/(m K) along a, 1.27 along b and 1.30 along c, and its principal values are 0.44, 1.26 and 1.48. The lowest lies 22° from the normal to b and c. The lowest isn't settled, since much of it is tunnelling between modes, which this method overestimates across weakly bound layers or chains.", "The heat capacity is 3.34 MJ/(m³ K). In displacements as large as classical thermal motion's, the cubic forces are 23% of the harmonic ones. The strongest bonds set that figure, which says little of a loosely held atom. Over all the modes, most of which carry little heat, the phonons' widths are on average 82.5% of their frequencies, and would be 11.4% without four-phonon scattering. Four-phonon collisions make 75% of the scattering of those that carry the heat.", "Half of the heat is carried by phonons below 466 cm⁻¹, and nine tenths below 569, in a spectrum that reaches 3572 and whose widest gap runs from 1666 to 3385. Half is carried by free paths of over 0.06 nm, in modes that hold 1.7% of the heat capacity. Half is carried by phonons that are faster than 1.7 km/s, and half by those that live longer than 0.05 ps. These medians follow whichever modes still carry the heat, so more scattering can raise them.", "By frequency, in steps of 100 cm⁻¹ from zero, the shares of the heat are 12, 0, 4, 14, 32 and 36%, with 1% above 600. By branch, counted from the lowest at each wavevector, the first 6 carry 5, 5, 2, 0, 0 and 0%, and the other 102 together 88%.", "These are the 8 modes with the largest shares of the heat on this mesh of 125 wavevectors, each with its number of equivalent wavevectors, its frequency, speed and lifetime, and their joint share: branch 2 at q = (0, 1/5, −1/5), ×2, 29 cm⁻¹, 2.7 km/s, 0.11 ps, 2.6%; branch 68 at q = (0, 1/5, −1/5), ×2, 460 cm⁻¹, 4.8 km/s, 0.05 ps, 2.2%; branch 72 at q = (1/5, 0, 1/5), ×2, 537 cm⁻¹, 3.9 km/s, 0.06 ps, 1.8%; branch 1 at q = (1/5, −1/5, 0), ×2, 30 cm⁻¹, 2.4 km/s, 0.07 ps, 1.8%; branch 1 at q = (0, 0, 1/5), ×2, 16 cm⁻¹, 1.7 km/s, 0.16 ps, 1.5%; branch 70 at q = (0, 1/5, 0), ×2, 492 cm⁻¹, 4.3 km/s, 0.04 ps, 1.4%; branch 72 at q = (2/5, 0, −3/5), ×2, 515 cm⁻¹, 2.7 km/s, 0.09 ps, 1.4%; branch 72 at q = (−1/5, 2/5, 2/5), ×2, 542 cm⁻¹, 2.1 km/s, 0.15 ps, 1.3%. The modes nearest Γ also stand for the longer waves that the mesh misses, so their shares, and those of the lowest frequencies, depend on the mesh. The four-phonon rates are sampled at random, so the lifetime and share of a mode that is scattered mostly that way can be far off.", "It would be 33% higher without four-phonon scattering, the same with one isotope of each element, and the same by relaxation times. Tunnelling between modes gives 99% of it, or 1.1 W/(m K), which is left out of the shares of the heat above. In grains of 100 nm, whose walls scatter every phonon, it is 1.06 W/(m K), or 100% as much. That includes 1.1 W/(m K) of tunnelling, which was calculated again with the walls' scattering added to the modes' widths. Of the heat in those grains, tunnelling aside, half is carried below 466 cm⁻¹ and nine tenths below 569, and the lowest three branches carry 11%. Tunnelling isn't calculated again for the mean values without four-phonon scattering and with one isotope of each element, but is held at 1.1 W/(m K).", "By the fitted force constants, the lowest optical mode at Γ is 86 cm⁻¹, with 38% of its kinetic energy on Zr (20% on Zr1 and 18% on Zr2), 35% on F (11% on F5) and 19% on N (12% on N1); and the lowest mode of the waves that double the cell, at q = (0, 0, 1/2), is 28 cm⁻¹, moving the atoms mostly along a, with 51% of its kinetic energy on Zr (26% on Zr1 and 25% on Zr2) and 41% on F. Under 40 cm⁻¹ the fit can be off by tens of cm⁻¹, and can hide a weak instability. A mode can be low because its atoms are heavy, so these shares needn't show which atom is held most loosely.", "At 600 K its phonons are strongly damped. Heat then also shifts their frequencies, which is left out, and can change the value by a third or more. The widths and the four-phonon share may be too high, and the conductivity too low, since the crystal has stiff bonds, with phonons up to 3572 cm⁻¹, and where such bonds swing, as in a molecular ion, this method can overstate four-phonon scattering. Hydrogen's zero-point motion is large, and its effect on the force constants is left out. In our test, r²SCAN gave LiH 1.5 times its measured conductivity, and NaH 3 times a pressed pellet's.", "In its harmonic spectrum, by frozen waves, a mode at Γ or on the zone's boundary is too soft, beside the calculation's noise, to be sure of its frequency or that it's real."]}, "run_times": {"this_property": ["Drawing of randomly displaced supercells: 9 s on 4 vCPUs (Intel Xeon).", "r²SCAN+rVV10 single point, 146 runs: from 5 s (108 atoms, 4 k-points) to 61 s (180 atoms, 4 k-points) on 16 vCPUs, summing to 50 min.", "r²SCAN DFPT permittivity and Born charges with their ground state (36 atoms, 36 k-points, further k-points of its own for the field's response): 30 s on 16 vCPUs (Intel Xeon).", "phono3py and FourPhonon, phonon Boltzmann transport with three-phonon scattering and randomly sampled four-phonon processes, after a fit of force constants to given forces (36 atoms, 125 three-phonon q-points): 39 min on 32 vCPUs (AMD EPYC).", "Together these used 34 vCPU-hours."]}}